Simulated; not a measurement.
{"formula": "ScRh6GeP3", "space_group": "P-6", "property": "optical response and colour of a metal", "method": {"name": "r²SCAN", "program": "dft", "known_error": "In our tests on 21 metals, its reflectance near 633 nm missed the measured one by 4 percentage points in the median, but by 19 to 28 in copper, TiN and AuAl₂, and in an earlier test by 38 in VN."}, "notes": ["The spectrum is that of independent particles, without local fields or spin–orbit coupling. The free electrons' damping isn't calculated, but taken as 0.1 eV. The transitions between bands are smeared by 0.1 eV, and their lifetimes, which would smooth peaks and dips, are left out.", "A reflectance is a flat surface's at normal incidence, and the colour is that of its mirror reflection in daylight. They and ε are means over polarisations. The film is free-standing and has that mean ε, and the sunlight is AM1.5G. The sphere is far smaller than the wavelength, and a value for a range is a mean over photon energy.", "The lowest plasmon is taken as the first energy at which ε₁ rises through zero with an ε₂ under 2, or under 5 if that zero is sharp. The strongest peak of energy loss can lie far higher. Over 8 eV ε₁ often grazes zero, so the plasmon can be many eV wide, and another zero could have counted. Its energy hasn't been tested against measurement."], "values": {"unscreened_plasma_energy_of_free_electrons_eV": 2.2, "least_unscreened_plasma_energy_over_polarisations_eV": 1.66, "polarisation_of_plasmon_and_onset": "along c", "lowest_plasmon_eV": 21.8, "interband_onset_eV": null, "reflectance_percent": {"450 nm": 48, "550 nm": 51, "633 nm": 51, "650 nm": 50}, "permittivity_at_633_nm": {"ε1": 8.9, "ε2": 22}, "interband_ε2": {"0.5 eV": 56, "0.75 eV": 33, "1 eV": 26, "1.25 eV": 27, "1.5 eV": 24, "2 eV": 22, "3 eV": 15, "5 eV": 9.6}, "colour_CIELAB": {"L*": 77, "a*": -1, "b*": 3, "C*": 3}, "sunlight_absorbed_by_an_opaque_piece_percent": 47, "daylight_through_a_10_nm_film_percent": 21, "width_of_hyperbolic_range_eV": 0.0, "absorption_of_a_small_sphere_in_water_um2_per_um3": {"400 to 700 nm": 12, "700 to 1350 nm": 4.4}, "mean_interband_ε2_from_800_to_2500_nm": 32}, "structure": {"cell": {"a": 7.041, "c": 3.683}, "sites": [["Sc", "1a", 0, 0, 0], ["Rh", "3j", 0.4962, 0.0773, 0], ["Rh", "3k", 0.1669, 0.7848, 0.5], ["Ge", "1c", "1/3", "2/3", 0], ["P", "3k", 0.3638, 0.1667, 0.5]], "relaxed_in": "r²SCAN", "starting_structure": "a calculated one, made by putting other elements into a structure from the Materials Project or the Crystallography Open Database and relaxing it with the learned potential PET-OMat"}, "ground_state": {"method": "r²SCAN", "program": "dft", "energy_above_hull_meV_per_atom": 29, "magnetic_order": "none"}, "notes_on_the_results": {"notes": ["The free electrons' plasma energy is 2.20 eV (1.7 across c and 3.0 along c). The plasmon is given for light polarised along c, where the crystal conducts best. That polarisation's ε₁ first rises through zero at 0.35 eV, but with an ε₂ of 73 that is too damped to count as a plasmon. The lowest zero that is sharp, or has little loss, is the plasmon at 21.80 eV.", "Up to 8 eV, the mean ε₂ of the transitions between bands has a local peak of 57 at 0.5 eV. For light polarised along c, the ε₂ of the transitions between bands is already over 1 at 0.3 eV, the lowest energy that is looked at, so no onset is given. A clear window, in which it stays under 1 just above the plasmon, is looked for only where the plasmon lies under 5 eV.", "At 633 nm, depending on the polarisation, it reflects 52% across c and 49% along c, a contrast of 3 points.", "The absorption of a small sphere of it in water has no strong, clear peak between 0.5 and 5 eV, but rises to 52 μm² per μm³ by 5 eV. The sphere's plasmon needs ε₁ near −3.5 and a small ε₂.", "From 3.94 eV to 4.70 eV, ε₁ is negative for one polarisation and positive for another, and that is the widest of several such stretches. But to count as hyperbolic it has to be larger in size than ε₂ in both, and no such range is 0.05 eV wide. Within that stretch it comes nearest at 4.40 eV, where ε is −1.8 + 11i across c and 1.9 + 11i along c."]}, "run_times": {"this_property": ["r²SCAN single point with independent-particle optics (11 atoms, 432 k-points, 157 bands, k·p interpolation between the k-points): 2.0 min on 4 vCPUs (AMD EPYC)."]}}